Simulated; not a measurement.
{"formula": "Li2CuBr4", "space_group": "C2/m", "property": "relaxed structure and formation energy", "method": {"name": "r²SCAN", "program": "dft", "known_error": "On oxides and halides in our tests, it missed measured formation enthalpies by 0.07 eV per atom and volumes by 1% on average. Its competing phases and elements may have used any of our builds. Put on one zero, their energies agreed within 0.13 meV per atom in nine of ten, but about one magnetic run in fifty ended in another state."}, "notes": ["A learned potential took the relaxation's first steps, and DFT finished it. No distortion of lower symmetry was looked for, except any that an order of spins or orbitals brings, so the crystal may be unstable against one.", "The hull is built from a list of measured and predicted phases of these elements, in the same method. Most of those were relaxed by a learned potential and then loosely by DFT, which in a few left the potential's cell as it was.", "In our tests the cohesive energies of 22 transition metals missed by 0.4 eV per atom on average, and a compound carries its elements' errors in proportion.", "A label such as Br1 counts that element's sites, in the structure's order.", "The formation energy is relative to bcc Li, fcc Cu and solid Br₂.", "Its gap is called direct or indirect in the zone of the magnetic cell, which is twice as large as the crystal's primitive cell and folds its bands.", "r²SCAN can choose the wrong magnetic order, or give one to a crystal that really has none."], "caution": "Some of these results are doubtful; see the notes after them.", "values": {"formation_energy_eV_per_atom": -1.163, "energy_above_hull_meV_per_atom": 22, "cohesive_energy_eV_per_atom": 2.93, "band_gap_eV": 0.86, "gap_is_direct": false, "least_direct_gap_eV": 0.97, "density_g_per_cm3": 4.07, "volume_Å3_per_atom": 23.15, "magnetic_order": "antiferromagnetic", "kind_of_order_is_decided_in_this_method": true, "net_moment_μB_per_formula_unit": 0.0, "dimensions_of_bonding": 3, "is_polar": false, "nearest_neighbours_Å": {"Cu–Br": 2.45, "Li–Br": 2.65}, "neighbours": {"Li": "6 Br (2 at 2.65, 2 at 2.69 and 2 at 2.87 Å) [LiBr₆ octahedron, angles 81 to 99°]", "Cu": "6 Br (2 at 2.45, 2 at 2.48 and 2 at 3.01 Å) [CuBr₆ octahedron, uneven bonds]", "Br1": "1 Cu at 2.48 Å and 4 Li (2 at 2.69 and 2 at 2.87 Å)", "Br2": "2 Cu at 2.45 and 3.01 Å and 2 Li at 2.65 Å"}, "shortest_distances_of_other_pairs_Å": {"Li–Cu": 3.76, "Li–Li": 3.92, "Cu–Cu": 3.93}, "lowest_mixture_of_other_formulas": [{"formula": "LiBr", "space_group": "P6_3mc", "share_of_atoms": 0.571, "formation_energy_eV_per_atom": -1.743, "structure_is_from": "the Materials Project"}, {"formula": "CuBr2", "space_group": "C2/m", "share_of_atoms": 0.429, "formation_energy_eV_per_atom": -0.443, "structure_is_from": "the Materials Project"}], "energy_above_that_mixture_meV_per_atom": 22}, "structure": {"cell": {"a": 7.834, "b": 10.557, "c": 3.927, "beta": 93.78}, "sites": [["Li", "4e", 0.25, 0.25, 0], ["Cu", "2c", 0, 0, 0.5], ["Br", "4h", 0, 0.2348, 0.5], ["Br", "4i", 0.2403, 0, 0.9314]], "relaxed_in": "r²SCAN", "before_relaxation": {"source": "a calculated one, made by putting other elements into a structure from the Materials Project or the Crystallography Open Database and relaxing it with the learned potential PET-OMat", "space_group": "C2/m", "cell": {"a": 7.915, "b": 10.57, "c": 3.993, "beta": 95.68}, "sites": [["Li", "4e", 0.25, 0.25, 0], ["Cu", "2c", 0, 0, 0.5], ["Br", "4h", 0, 0.2357, 0.5], ["Br", "4i", 0.2418, 0, 0.9345]]}}, "notes_on_the_results": {"notes": ["Through its 6 Br, Li shares edges with 4 Li and 4 Cu, and corners with 6 Li (Li–Br–Li 168 to 174°). Through its 6 Br, Cu shares edges with 8 Li and 2 Cu.", "The LiBr in the mixture lies 7 meV per atom below its usual form, which is in space group Fm-3m (COD 9008664).", "Another structure of this formula, one built by analogy with a form of Cs₂CuBr₄, in space group Cmcm, lies 96 meV per atom above the crystal.", "Without a U, the gap in r²SCAN of a compound with moments on an open d shell can be several times too narrow."]}, "run_times": {"relaxation_and_ground_state": ["r²SCAN single point, 8 runs (7 atoms): from 7 s (120 k-points, light settings) to 27 s (240 k-points, spin-polarised) on 4 vCPUs (Intel Xeon), summing to 2.3 min.", "r²SCAN single point, 6 runs (14 atoms, spin-polarised): from 4 s (4×4×4 k-mesh, light settings) to 15 s (120 k-points) on 16 vCPUs (Intel Xeon), summing to 54 s.", "r²SCAN relaxation (7 atoms, 120 k-points, spin-polarised, 5 steps): 12 s on 16 vCPUs (Intel Xeon).", "r²SCAN single point with band energies, 3 runs (14 atoms, 120 k-points, spin-polarised): from 9 s (bands at 10 k-points) to 32 s (bands at 114 k-points) on 16 vCPUs (Intel Xeon), summing to 56 s.", "Together these used 42 vCPU-minutes."]}}